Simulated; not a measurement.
{"formula": "TiMnPt2Ga2", "space_group": "P-3m1", "property": "relaxed structure and formation energy", "method": {"name": "r²SCAN", "program": "our DFT code", "known_error": "On magnetic metals in our tests, it missed measured formation enthalpies by 0.08 eV per atom and volumes by 2% on average. Its competing phases and elements may have used one too. Put on one zero, their energies agreed within 0.13 meV per atom in nine of ten, but about one magnetic run in fifty ended in another state."}, "notes": ["A learned potential took the relaxation's first steps, and DFT finished it. No distortion of lower symmetry was looked for, except any that an order of spins or orbitals brings, so the crystal may be unstable against one.", "The values with spin–orbit coupling rest on a further run, with no atom moved and the spins started along c. All the others leave it out. In our tests on six compounds, our DFT code and VASP differed by 0.01 eV per atom on average in the coupling's effect on the formation energy.", "The hull is built from a list of measured and predicted phases of these elements, in the same method. Most of those were relaxed by a learned potential and then loosely by DFT, which in a few left the potential's cell as it was.", "In our tests the cohesive energies of 22 transition metals missed by 0.4 eV per atom on average, and a compound carries its elements' errors in proportion.", "The states at the Fermi level are averaged over about 0.1 eV.", "Our list of phases has no other structure of this formula, so none was compared.", "r²SCAN can give a metal moments that are too large, or that the real one lacks, and can choose the wrong order."], "structure": {"cell": {"a": 4.36, "c": 5.502}, "sites": [["Ti", "1a", 0, 0, 0], ["Mn", "1b", 0, 0, 0.5], ["Pt", "2d", "1/3", "2/3", 0.2542], ["Ga", "2d", "1/3", "2/3", 0.7467]], "relaxed_in": "r²SCAN", "before_relaxation": {"source": "a calculated one from the Open Quantum Materials Database", "space_group": "P-3m1", "cell": {"a": 4.385, "c": 5.454}, "sites": [["Ti", "1a", 0, 0, 0], ["Mn", "1b", 0, 0, 0.5], ["Pt", "2d", "1/3", "2/3", 0.2545], ["Ga", "2d", "1/3", "2/3", 0.7471]]}}, "values": {"formation_energy_eV_per_atom": -0.765, "energy_above_hull_meV_per_atom": 18, "cohesive_energy_eV_per_atom": 4.92, "band_gap_eV": 0.0, "states_at_fermi_level_per_eV_per_atom": 0.4, "unenhanced_sommerfeld_coefficient_mJ_per_K2_per_mol_of_atoms": 0.93, "density_g_per_cm3": 11.59, "volume_Å3_per_atom": 15.1, "magnetic_order": "ferrimagnetic", "kind_of_order_is_decided_in_this_method": true, "net_moment_μB_per_formula_unit": 2.71, "formation_energy_with_spin_orbit_eV_per_atom": -0.751, "band_gap_with_spin_orbit_eV": 0.0, "states_at_fermi_level_with_spin_orbit_per_eV_per_atom": 0.4, "dimensions_of_bonding": 3, "is_polar": false, "nearest_neighbours_Å": {"Pt–Ga": 2.52, "Ti–Mn": 2.75}, "neighbours": {"Ti": "2 Mn at 2.75 Å, 6 Ga at 2.88 Å and 6 Pt at 2.88 Å", "Mn": "2 Ti at 2.75 Å, 6 Pt at 2.86 Å and 6 Ga at 2.86 Å", "Pt": "5 Ga (3 at 2.52, 1 at 2.71 and 1 at 2.79 Å), 3 Mn at 2.86 Å and 3 Ti at 2.88 Å", "Ga": "5 Pt (3 at 2.52, 1 at 2.71 and 1 at 2.79 Å), 3 Mn at 2.86 Å and 3 Ti at 2.88 Å"}, "shortest_distances_of_other_pairs_Å": {"Pt–Pt": 3.69, "Ga–Ga": 3.7}, "lowest_mixture_of_other_formulas": [{"formula": "MnPtGa", "space_group": "P6_3/mmc", "share_of_atoms": 0.5, "formation_energy_eV_per_atom": -0.656, "structure_is_from": "the Materials Project"}, {"formula": "TiPtGa", "space_group": "P-62c", "share_of_atoms": 0.5, "formation_energy_eV_per_atom": -0.909, "structure_is_by_analogy": true}], "energy_above_that_mixture_meV_per_atom": 18}, "notes_on_the_results": {"notes": ["The formation energy is relative to ω-Ti (lower in r²SCAN than its usual form), antiferromagnetic δ-Mn (lower in r²SCAN than its usual form), fcc Pt and α-Ga."]}, "run_times": {"relaxation_and_ground_state": ["The learned potential PET-OMat, first guess at the structure, which DFT may not use (6 atoms): 12 s on 4 vCPUs (AMD EPYC).", "Our DFT code, r²SCAN single point, 2 runs (6 atoms, spin-polarised): 27 s (486 k-points, light settings) and 59 s (135 k-points) on 4 vCPUs (AMD EPYC).", "Our DFT code, r²SCAN relaxation, 5 runs (spin-polarised): from 10 s (6 atoms, 525 k-points, 6 steps) to 53 s (12 atoms, 225 k-points, 11 steps) on 16 vCPUs (AMD EPYC), summing to 2.3 min.", "Our DFT code, r²SCAN single point, 6 runs (spin-polarised): from 11 s (6 atoms, 700 k-points, light settings) to 28 s (12 atoms, 243 k-points, light settings) on 4 vCPUs, summing to 99 s.", "Our DFT code, r²SCAN single point, 4 runs (spin-polarised): from 14 s (12 atoms, 432 k-points, light settings) to 38 s (24 atoms, 252 k-points, light settings) on 16 vCPUs (AMD EPYC), summing to 98 s.", "Our DFT code, r²SCAN single point with band energies (6 atoms, 972 k-points, bands at 231 k-points, spin-polarised): 13 s on 16 vCPUs (AMD EPYC).", "Our DFT code, r²SCAN single point with density of states (6 atoms, 243 k-points, 1,944-point k-mesh for the density of states, spin-polarised): 13 s on 16 vCPUs (AMD EPYC).", "Our DFT code, r²SCAN+SOC single point with density of states (6 atoms, 243 k-points, 1,944-point k-mesh for the density of states): 54 s on 16 vCPUs (AMD EPYC).", "Together these used 97 vCPU-minutes."]}}